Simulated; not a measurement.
{"formula": "Bi2O2Te", "space_group": "I4/mmm", "property": "point defect", "of": {"defect": "O vacancy"}, "method": {"name": "DD-RSH-CAM supercell at one k-point, with the atoms relaxed from where r²SCAN left them after a search in PBEsol, and corrected for its size, with r²SCAN's changes of energy in a larger supercell of 120 atoms", "program": "VASP 6.6.1, with our DFT code for the band gap and the permittivities, and pydefect 0.10.1 for the correction", "known_error": "Seven anion vacancies' levels were 0.2 eV from measured ones on average; those tests had no larger supercell and no relaxation in the hybrid."}, "notes": ["In our tests on nine oxides of Zn, Cd or main-group metals, DD-RSH-CAM's gap was always wider than the measured one, by 0.7 eV on average. So this gap may be too wide, and levels may lie nearer one edge or both than is given.", "The remaining notes are on the crystal's structure and ground state.", "Without spin–orbit coupling, the gap in r²SCAN of a compound of Pb, Bi or Po can be far wider than the real one, as it is in PbTe and Bi₂Te₃.", "With spin–orbit coupling a gap in r²SCAN is usually too narrow, so it needn't be nearer the real one than the gap without."], "caution": "Some of these results are doubtful; see the notes after them.", "structure": {"cell": {"a": 3.989, "c": 12.79}, "sites": [["Bi", "4e", 0, 0, 0.3458], ["O", "4d", 0, 0.5, 0.25], ["Te", "2a", 0, 0, 0]], "relaxed_in": "r²SCAN", "starting_structure": "a calculated one from the Materials Project"}, "values": {"host_band_gap_eV": 0.2}, "ground_state": {"method": "r²SCAN", "program": "our DFT code", "energy_above_hull_meV_per_atom": 0, "magnetic_order": "none"}, "notes_on_the_results": {"notes": ["Charges from +2 to 0 were calculated, in a supercell of 60 atoms whose images lie 11.3 Å apart. There, at one mean-value k-point, away from Γ, VASP relaxed six defect structures with PBEsol, and then, with r²SCAN, the best at each charge that the defect held. A relaxation stops, often at its first step in the second functional, once it is predicted to gain under 4 meV more in the first or 8 meV in the second, and that gain is counted. One that runs out of steps may have up to 50 meV left. The size correction (after Kumagai and Oba) uses a static permittivity taken as 150 to over 200 by axis. In our DFT code's perturbation theory with r²SCAN a polar vibration is too near zero in frequency to fix the permittivity, and that vibration is taken as real and very soft.", "VASP then relaxed the perfect cell and three of the defect's structures in DD-RSH-CAM, on the same lattice. The perfect cell's atoms moved by up to 0.02 Å, which gained 0.06 eV, and the defect's structures were given the same moves beforehand. The valence-band top is the perfect cell's highest level, moved by r²SCAN's step from its k-point to the true top. The gap of 0.20 eV is DD-RSH-CAM's by our DFT code on r²SCAN's structure, less the 0.02 eV by which relaxing narrowed it at the cell's k-point. Spin–orbit coupling is left out, and may narrow that gap by up to about 1 eV. DD-RSH-CAM's share of exact exchange falls from 100% at short range to 8% at long range, which is the inverse of the crystal's electronic permittivity, and is half way between at 0.4 Å.", "With r²SCAN, VASP also relaxed the states that are stable or nearly so in a larger supercell, of 120 atoms whose images lie 14.4 Å apart, and corrected them likewise. That changed their energies by −0.03 eV at +2, +0.07 eV at +1 and +0.11 eV at 0. DD-RSH-CAM wasn't run in that cell, and its energies at those charges are given the same changes.", "As the Fermi level rises through the gap, the defect's charge seems to go from +2 to +1, then 0. (+2/+1) isn't settled: at a charge of +1, not every starting structure settled in the search for a distortion that traps its electron. (+1/0) isn't settled: at a charge of +1, not every starting structure settled in the search for a distortion that traps its electron. It isn't known whether the defect can turn negative.", "Counting from the valence-band top, the study from r²SCAN's energies, in HSE06's gap of 0.3 eV, has (+2/+1) not settled; (+1/0) not settled. Not all of that study's levels are settled.", "At a charge of +2, its 4 nearest Bi (at first 2.33 Å away) move about 0.35 Å outwards, and its 4 nearest O (at first 2.82 Å away) move about 0.05 Å outwards.", "At a charge of 0 it can rearrange, but the best such structure that was found misses being stable by 0.13 eV where it comes nearest: its 4 nearest Bi (at first 2.33 Å away) move by up to 0.3 Å outwards and 0.3 Å inwards, and its 4 nearest O (at first 2.82 Å away) move about 0.05 Å outwards.", "The defect's own relaxation in DD-RSH-CAM gained 0.07 eV at +2, 0.07 eV at +1 and 0.16 eV at 0.", "These further numbers aren't settled. By DD-RSH-CAM's own states, at +2, +1 and 0, the metastable (+1/0) lies 0.04 eV above the valence-band top, and (+2/+1) lies 0.28 eV inside the conduction band."]}, "run_times": {"this_property": ["Our DFT code, r²SCAN DFPT permittivity and Born charges with their ground state (5 atoms, 243 k-points, 1,125-point k-mesh for the density and further k-points of its own for the field's response): 77 s on 4 vCPUs (AMD EPYC).", "Our DFT code, RPA@r²SCAN dielectric matrix at one q-point with its ground state (5 atoms, 9 k-points, 913 empty bands, 150 eV screening cutoff): 6 s on 16 vCPUs (AMD EPYC).", "Our DFT code, DD-RSH-CAM single point (5 atoms, 147 k-points): 7.3 min on 16 vCPUs (AMD EPYC).", "Our DFT code, DD-RSH-CAM's screened stand-in single point with band energies (5 atoms, 147 k-points, bands at 5 k-points): 9.8 min on 16 vCPUs (AMD EPYC).", "Our DFT code, r²SCAN single point, 2 runs (5 atoms): 4 s (100 k-points) and 6 s (400 k-points) on 4 vCPUs (AMD EPYC).", "Our DFT code, HSE06 single point with band energies (5 atoms, 147 k-points, bands at 5 k-points): 6.8 min on 16 vCPUs (AMD EPYC).", "Our DFT code, r²SCAN single point with band energies (5 atoms, 243 k-points, bands at 4 k-points): 5 s on 4 vCPUs (AMD EPYC).", "Our DFT code, r²SCAN DFPT Γ-point phonons, permittivity and Born charges with their ground state (5 atoms, 243 k-points, 1,125-point k-mesh for the density and further k-points of its own for the field's response): 35 s on 16 vCPUs (AMD EPYC).", "Our DFT code, r²SCAN DFPT Γ-point phonons with their ground state (5 atoms, 972 k-points): 31 s on 16 vCPUs (AMD EPYC).", "pydefect, finite-size charge corrections, 10 runs: 2 to 3 s each on 4 vCPUs, summing to 25 s.", "Its runs, timed or not, include those on the perfect crystal, and the semilocal search for the defect's structures."]}}